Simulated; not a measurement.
{"formula": "U2O2IBr", "space_group": "P4mm", "property": "magnetic ground state among collinear orders", "method": {"name": "r²SCAN+rVV10", "program": "dft", "known_error": "On compounds of Ce, Yb and the actinides in our tests, it told rightly whether a magnet has a net moment or is an antiferromagnet in 29 of 41, and gave moments to 30 of 43 that have no magnetic order. Its competing phases and elements may have used any of our builds. Put on one zero, their energies agreed within 0.13 meV per atom in nine of ten, but about one magnetic run in fifty ended in another state."}, "notes": ["The moments are spins alone, and a site's is that within a sphere whose radius is about 0.4 of its atom's shortest bond.", "A label such as U1 counts that element's sites, in the structure's order.", "The values with spin–orbit coupling rest on a further run, with no atom moved and the spins started along c. All the others leave it out. A small change in an actinide's spin doesn't show that the coupling matters little.", "A partly filled 5f shell has several states in r²SCAN, and a calculation can end in one that is up to 0.1 eV per atom above the lowest, with another gap and another ranking of the magnetic orders.", "The moments on uranium are the spins alone, without the orbital moment, which opposes the spin and is usually as large or larger. The real moments on uranium, and their order, may be quite different, or they may vanish.", "r²SCAN puts the filled 5f levels of uranium too high and the empty ones too low, so the real gap may be much wider than r²SCAN's, as it was by 1.5 to 2 eV in our tests of three dioxides.", "With spin–orbit coupling a gap in r²SCAN+rVV10 is usually too narrow, so it needn't be nearer the real one than the gap without."], "caution": "Some of these results are doubtful; see the notes after them.", "values": {"magnetic_order": "antiferromagnetic", "kind_of_order_is_decided_in_this_method": true, "net_moment_μB_per_formula_unit": 0.0, "site_moments_μB": {"U1": [2.31, -2.31], "U2": [2.27, -2.27]}, "with_spin_orbit": {"sizes_of_spin_moments_μB": {"U": 2.17}}, "without_it_on_the_same_k_points": {"sizes_of_spin_moments_μB": {"U": 2.29}}}, "structure": {"cell": {"a": 4.016, "c": 8.438}, "sites": [["U", "1a", 0, 0, 0], ["U", "1b", 0.5, 0.5, 0.2957], ["O", "2c", 0.5, 0, 0.1494], ["I", "1a", 0, 0, 0.5094], ["Br", "1b", 0.5, 0.5, 0.8262]], "relaxed_in": "r²SCAN+rVV10", "starting_structure": "a calculated one from the Open Quantum Materials Database"}, "ground_state": {"method": "r²SCAN+rVV10", "program": "dft", "energy_above_hull_meV_per_atom": 6}, "notes_on_the_results": {"notes": ["By their coarse meshes of k-points, the list's energies can be several meV off.", "Spins are opposed in half of the U1–U2 pairs at 3.78 Å and in half of the U1–U1 pairs at 4.02 Å. The spins form alternating (102) layers, 2.9 Å apart.", "This is the lowest state found from 13 collinear starts. The list's distances and energies, per U, are from rougher runs with fewer k-points, on the structure relaxed from parallel spins. With the two compared states relaxed and with the full k-points, this state lies 12.1 meV per U below parallel spins. The list leaves out further states, from +6.2 up.", "In its magnetic order, a distortion strains the crystal by up to 2.0%, which is averaged out in the structure that is given. Before that averaging, U1 has 4 O (1 at 2.33, 1 at 2.34 and 2 at 2.41 Å); U2 has 4 O (2 at 2.32 and 2 at 2.39 Å)."]}}